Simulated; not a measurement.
{"formula": "La3Pd7Ga2", "space_group": "I4/mmm", "property": "optical response and colour of a metal", "method": {"name": "r²SCAN", "program": "dft", "known_error": "In our tests on 21 metals, its reflectance near 633 nm missed the measured one by 4 percentage points in the median, but by 19 to 28 in copper, TiN and AuAl₂, and in an earlier test by 38 in VN."}, "notes": ["The spectrum is that of independent particles, without local fields or spin–orbit coupling. The free electrons' damping isn't calculated, but taken as 0.1 eV. The transitions between bands are smeared by 0.1 eV, and their lifetimes, which would smooth peaks and dips, are left out.", "A reflectance is a flat surface's at normal incidence, and the colour is that of its mirror reflection in daylight. They and ε are means over polarisations. The film is free-standing and has that mean ε, and the sunlight is AM1.5G. The sphere is far smaller than the wavelength, and a value for a range is a mean over photon energy. The dip is the lowest clear local minimum from 390 to 750 nm, and its place is only rough.", "r²SCAN misplaces the f levels of La, so the transitions from or to them are unreliable.", "The lowest plasmon is taken as the first energy at which ε₁ rises through zero with an ε₂ under 2, or under 5 if that zero is sharp. The strongest peak of energy loss can lie far higher. Over 8 eV ε₁ often grazes zero, so the plasmon can be many eV wide, and another zero could have counted. Its energy hasn't been tested against measurement."], "structure": {"cell": {"a": 4.156, "c": 28.132}, "sites": [["La", "2a", 0, 0, 0], ["La", "4e", 0, 0, 0.176], ["Pd", "2b", 0, 0, 0.5], ["Pd", "4e", 0, 0, 0.2837], ["Pd", "8g", 0, 0.5, 0.0775], ["Ga", "4e", 0, 0, 0.3741]], "relaxed_in": "r²SCAN", "starting_structure": "a calculated one from the Alexandria database"}, "values": {"unscreened_plasma_energy_of_free_electrons_eV": 3.24, "least_unscreened_plasma_energy_over_polarisations_eV": 3.14, "polarisation_of_plasmon_and_onset": "none, as they are those of the mean ε", "lowest_plasmon_eV": 10.34, "interband_onset_eV": null, "reflectance_percent": {"450 nm": 46, "550 nm": 48, "633 nm": 47, "650 nm": 46}, "permittivity_at_633_nm": {"ε1": 4.1, "ε2": 17}, "dip_in_reflectance": {"wavelength_nm": 490, "reflectance_percent": 45}, "interband_ε2": {"0.5 eV": 48, "0.75 eV": 36, "1 eV": 25, "1.25 eV": 18, "1.5 eV": 19, "2 eV": 17, "3 eV": 15, "5 eV": 7.5}, "colour_CIELAB": {"L*": 74, "a*": 0, "b*": 1, "C*": 1}, "sunlight_absorbed_by_an_opaque_piece_percent": 48, "daylight_through_a_10_nm_film_percent": 28, "width_of_hyperbolic_range_eV": 0.0, "absorption_of_a_small_sphere_in_water_um2_per_um3": {"400 to 700 nm": 15, "700 to 1350 nm": 6.9}, "mean_interband_ε2_from_800_to_2500_nm": 28}, "ground_state": {"method": "r²SCAN", "program": "dft", "energy_above_hull_meV_per_atom": 88, "magnetic_order": "none"}, "notes_on_the_results": {"notes": ["The free electrons' plasma energy is 3.24 eV (3.1 across c and 3.4 along c). The mean ε₁ first rises through zero at 1.23 eV, but with an ε₂ of 18 that is too damped to count as a plasmon. The lowest zero that is sharp, or has little loss, is the plasmon at 10.34 eV.", "The mean ε₂ of the transitions between bands is already over 1 at 0.3 eV, the lowest energy that is looked at, so no onset is given. A clear window, in which it stays under 1 just above the plasmon, is looked for only where the plasmon lies under 5 eV.", "At 633 nm, by axis, ε is 4.3 + 21i across c and 3.9 + 10i along c. Depending on the polarisation, it reflects 51% across c and 37% along c, a contrast of 14 points.", "The absorption of a small sphere of it in water has no strong, clear peak between 0.5 and 5 eV, but rises to 70 μm² per μm³ by 5 eV. The sphere's plasmon needs ε₁ near −3.5 and a small ε₂.", "From 2.60 eV to 3.84 eV, ε₁ is negative for one polarisation and positive for another, and that is the widest of several such stretches. But to count as hyperbolic it has to be larger in size than ε₂ in both, and no such range is 0.05 eV wide. Within that stretch it comes nearest at 3.16 eV, where ε is −1.6 + 13i across c and 2.3 + 19i along c."]}, "run_times": {"this_property": ["r²SCAN single point with independent-particle optics (12 atoms, 256 k-points, 128-point k-mesh for the optics, 235 bands, k·p interpolation between the k-points): 3.8 min on 4 vCPUs (Intel Xeon)."]}}